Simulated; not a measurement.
{"formula": "YZr2Ga9", "space_group": "P4/mmm", "property": "Bader charges", "method": {"name": "r²SCAN, with Bader's analysis of the density", "program": "our DFT code", "known_error": "In our tests on over 100 crystals, our DFT code's and VASP's mean charges of an element differed by 0.01 e in the median, and by about 0.3 e at most, in perchlorates, where our DFT code's match a calculation with all the electrons."}, "notes": ["A Bader charge is not an oxidation state: in a salt it's usually smaller, and in an alloy it also counts how the atoms share the space.", "Our own script averages the atoms' charges, and gives any maximum of the density on a bond between two like atoms of a non-metal or metalloid to those atoms.", "Electrons between the atoms, as in an electride, count as an atom's unless the density has a maximum there."], "structure": {"cell": {"a": 4.137, "c": 12.402}, "sites": [["Y", "1a", 0, 0, 0], ["Zr", "2g", 0, 0, 0.3385], ["Ga", "1c", 0.5, 0.5, 0], ["Ga", "2e", 0, 0.5, 0.5], ["Ga", "2h", 0.5, 0.5, 0.3344], ["Ga", "4i", 0, 0.5, 0.1726]], "relaxed_in": "r²SCAN", "starting_structure": "a calculated one from the Alexandria database"}, "values": {"mean_charges_e": {"Y": 1.46, "Zr": 1.3, "Ga": -0.45}, "mean_basin_volumes_Å3": {"Y": 14.7, "Zr": 15.1, "Ga": 18.6}}, "ground_state": {"method": "r²SCAN", "program": "our DFT code", "energy_above_hull_meV_per_atom": 41, "magnetic_order": "none"}, "run_times": {"this_property": ["Our DFT code, r²SCAN single point with Bader charges (12 atoms, 432 k-points): 33 s on 4 vCPUs (Intel Xeon)."]}}